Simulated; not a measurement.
{"formula": "ScMgBi2", "space_group": "R3m", "property": "electric field gradients and quadrupole couplings", "method": {"name": "r²SCAN+rVV10", "program": "dft", "known_error": "In our tests on 74 crystals, 83 quadrupole couplings of various elements lay typically 10% from the measured ones, and within 25% four times in five, though small ones can be far off."}, "notes": ["The gradients are for atoms at rest. Vzz is the tensor's principal value of largest size. A coupling is the size of eQVzz/h, for the isotope's tabulated quadrupole moment Q (Stone, IAEA, INDC(NDS)-0833, 2021, and for Bi arXiv:2503.19488). A site's number counts its element's sites in the structure's order. The gradients are calculated with harder PAW data than usual, which can change the gradients at elements other than Bi by about a tenth.", "Spin–orbit coupling is left out, which can move the gradients at and beside Bi. In our tests it moved some heavy elements' by next to nothing, and Bi's in Bi₂Se₃ by over half."], "caution": "Some of these results are doubtful; see the notes after them.", "values": {"sites": {"Sc": {"Vzz_1e21_V_per_m2": 0.36, "asymmetry": 0.0, "isotope": "45Sc", "quadrupole_coupling_size_MHz": 1.89, "highest_NQR_line_MHz": 0.406}, "Mg": {"Vzz_1e21_V_per_m2": -0.6, "asymmetry": 0.0, "isotope": "25Mg", "quadrupole_coupling_size_MHz": 2.87, "highest_NQR_line_MHz": 0.861}, "Bi1": {"Vzz_1e21_V_per_m2": 37.9, "asymmetry": 0.0, "Vzz_axis": "along c", "isotope": "209Bi", "quadrupole_coupling_size_MHz": 387, "highest_NQR_line_MHz": 64.5}, "Bi2": {"Vzz_1e21_V_per_m2": 44.4, "asymmetry": 0.0, "Vzz_axis": "along c", "isotope": "209Bi", "quadrupole_coupling_size_MHz": 453, "highest_NQR_line_MHz": 75.4}}}, "structure": {"cell": {"a": 4.399, "c": 19.93}, "sites": [["Sc", "3a", 0, 0, 0], ["Mg", "3a", 0, 0, 0.1701], ["Bi", "3a", 0, 0, 0.4136], ["Bi", "3a", 0, 0, 0.5877]], "relaxed_in": "r²SCAN+rVV10", "starting_structure": "a calculated one from the Alexandria database"}, "ground_state": {"method": "r²SCAN+rVV10", "program": "dft", "energy_above_hull_meV_per_atom": 118, "magnetic_order": "none"}, "notes_on_the_results": {"notes": ["By Löwdin's projections, Bi1's p orbital along the axis of Vzz holds 1.24 electrons, and the two across it 1.42 each on average; Bi2's p orbital along the axis of Vzz holds 1.25 electrons, and the two across it 1.48 each on average. These counts move charge from anions to cations, so they compare only between sites with like neighbours, and to about 0.03 electron. In our tests such counts followed large changes of a gradient, but not always those of about 10%.", "At Sc and Mg, a coarser mesh of k-points may change the gradient by up to a quarter, or by 0.04 × 10²¹ V/m² where it is small."]}, "run_times": {"this_property": ["r²SCAN+rVV10 single point with electric field gradients, 2 runs (4 atoms, 800 eV cutoff): 31 s (4,000 k-points) and 50 s (10,584 k-points) on 16 vCPUs (AMD EPYC).", "r²SCAN+rVV10 single point (4 atoms, 2,048 k-points): 26 s on 4 vCPUs (AMD EPYC).", "Together these used 23 vCPU-minutes."]}}